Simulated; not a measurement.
{"formula": "Zr6MnFe", "space_group": "Amm2", "property": "magnetocrystalline anisotropy and orbital moments", "method": {"name": "r²SCAN with spin–orbit coupling, in the projected form, by second variation, summed by tetrahedra", "program": "dft", "known_error": "On 20 ferromagnetic metals in our tests, given their measured structures and orders, it had the measured easy direction for 16 and the anisotropy constant within a factor of two for 10, but another order can reverse its sign. r²SCAN has no unique form for spins that can tilt. On 60 random magnets with small cells, in the DFT code but with smearing, older PAW data and coarser k-meshes, the spin–orbit part in its multicollinear form, which we trust less, differed from the projected form's by a median of 21%, and had the other sign for 6. In the projected form, second variation came within 10% of self-consistent runs for 56 of the 58 of those that had both."}, "notes": ["The anisotropy is for 0 K, and includes the dipolar energy. We haven't tested the orbital moments against measurements.", "An element's sites are numbered as they come in the structure.", "The remaining notes are on the crystal's structure and ground state.", "r²SCAN puts the magnetic metals Cr, Fe and Co too low in energy beside many of their compounds, so one that has been made can seem unstable, most of all where that element is among its competing phases.", "r²SCAN can give a metal moments that are too large, or that the real one lacks, and can choose the wrong order."], "caution": "Some of these results are doubtful; see the notes after them.", "structure": {"cell": {"a": 9.088, "b": 3.274, "c": 11.122}, "sites": [["Zr", "2a", 0, 0, 0], ["Zr", "2b", 0.5, 0, 0.1209], ["Zr", "4c", 0.2088, 0, 0.6853], ["Zr", "4c", 0.3079, 0, 0.4139], ["Mn", "2a", 0, 0, 0.2923], ["Fe", "2b", 0.5, 0, 0.8175]], "relaxed_in": "r²SCAN", "starting_structure": "a calculated one from the Open Quantum Materials Database"}, "values": {"anisotropy_constant_MJ_per_m3": 0.041, "anisotropy_energy_meV_per_magnetic_atom": 0.021, "easy_axis": "c", "hard_axis": "a", "direction_is_clear_of_the_k_point_error": false, "spin_magnetisation_T": 0.24, "orbital_moments_μB": {"spins along c": {"Zr1": -0.009, "Zr2": 0.002, "Zr3": -0.009, "Zr4": -0.013, "Mn": -0.006, "Fe": 0.041}, "spins along b": {"Zr1": -0.006, "Zr2": -0.003, "Zr3": -0.007, "Zr4": -0.008, "Mn": -0.003, "Fe": 0.032}}}, "ground_state": {"method": "r²SCAN", "program": "dft", "energy_above_hull_meV_per_atom": 89, "magnetic_order": "ferromagnetic", "kind_of_order_is_decided_in_this_method": false}, "notes_on_the_results": {"notes": ["Spin–orbit coupling is added to the collinear state by second variation. In r²SCAN the spin moments within atomic spheres are Zr1 −0.16, Zr2 −0.06, Zr3 −0.13, Zr4 −0.21, Mn 3.42, Fe 1.77 μB. The magnetic atoms are taken to be those of Mn and Fe.", "The easiest direction comes out as c. Spins along b cost 0.0211 meV per magnetic atom more, and along a, the hardest, 0.0713. The barrier between the first two is K = 0.041 MJ/m³, to within about 0.047 from the k-points and how they are summed. K is too near its error, so which direction is easier isn't settled.", "In meV per magnetic atom, the energy along b less that along c is made of +0.0198 from spin–orbit coupling in second variation with smearing, +0.0286 from removing the smearing and −0.0274 from the dipolar fields between the atoms (without a sample's shape). Half the change in each element's spin–orbit energy is Zr +0.0091, Mn −0.0316, Fe +0.0387. That splits what two elements cause together equally between them, and would add up to the first part if second order were exact. The shares leave out what removing the smearing adds, so they are at best a rough guide to which element causes the anisotropy.", "Orbital moments are means over a site's atoms, projected on orthogonalised (Löwdin) atomic orbitals, in second variation, and positive where parallel to the atom's spin.", "The anisotropy field 2|K|/M would be 0.43 T and the hardness 0.96, but no field, magnetic hardness or energy product is given as a value, since K's sign isn't settled.", "The dipolar part is summed over the spin density of the run without spin–orbit coupling. It leaves out each atom's field on itself, taking an atom to be all the points that lie nearest to it.", "In its projected form, r²SCAN sees the spin density only along the direction that is being tested, so a tilt of the spins away from that direction has no exchange field.", "The finest k-mesh has 2,592 points. The directions' energies are summed on it by tetrahedra, which have no smearing but converge more slowly with the k-mesh. The density, the spin and orbital moments and the elements' shares have a Gaussian smearing of 0.1 eV. The PAW data and the cutoff, of 561 eV, are the defaults of the DFT code.", "The remaining notes are on the crystal's structure and ground state.", "The magnetic order is undecided, since the lowest states are too close to rank with confidence."]}, "run_times": {"this_property": ["r²SCAN single point (8 atoms, 324 k-points, spin-polarised): 2.3 min on 4 vCPUs (Intel Xeon).", "NumPy and SciPy, dipolar sum over the spin density: 8 s on 4 vCPUs (Intel Xeon).", "r²SCAN single point with force-theorem magnetic anisotropy, continued from the converged state (8 atoms, 324 k-points, 2,592-point k-mesh for the non-self-consistent bands, spin-polarised): 17 min on 4 vCPUs (Intel Xeon).", "Together these used 78 vCPU-minutes."]}}